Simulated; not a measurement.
{"formula": "TlNbOCl4", "space_group": "C2", "property": "refractive index and optical absorption", "method": {"name": "r²SCAN+rVV10 by independent particles, moved to HSE06's gap, without excitons, local fields, phonons or spin–orbit coupling", "program": "dft", "known_error": "In our tests on 54 crystals with direct gaps over 1.2 eV, it missed the refractive index measured below the gap by 3% on average, while Abbe numbers were about a quarter too high, and absorption near the edge was often only half the measured."}, "notes": ["Local fields would lower the index and the absorption most for light polarised perpendicular to its layers. In our tests on four layered semiconductors, that index less the one within the layers was 0.2 to 0.6 too high, so a large birefringence may be half the real one, and a small one many times too small or of the wrong sign. If p, d or f levels of Tl form a band edge, spin–orbit coupling mixes them, which can brighten a weak or forbidden transition, though not one that parity forbids, and can shrink the spread between polarisations.", "The onsets share the error of HSE06's gap. In our tests on 25 oxides of early transition metals to which it gave 2 to 4 eV, HSE06 missed the measured gap, mostly an edge of absorption, by 0.4 eV on average, and was usually too wide.", "In our tests on five halides of Tl or Pb, HSE06's gap with the coupling was 0.4 to 1.0 eV narrower than the measured one.", "Coordinates of k are in the reciprocal axes of the conventional cell.", "The remaining notes are on the crystal's structure and ground state.", "The gap of a halide in r²SCAN+rVV10 is typically 25 to 35% too narrow, by our tests."], "values": {"refractive_index_at_long_wavelengths": 2.15, "electronic_permittivity": 4.63, "refractive_index_at_589_nm": 2.28, "refractive_index_at_589_nm_by_polarisation": {"along b": 2.18, "perpendicular to the bc plane": 2.22, "along c": 2.42}, "birefringence_at_long_wavelengths": 0.149, "birefringence_at_589_nm": 0.232, "abbe_number": 10, "onset_of_direct_absorption_at_1_per_μm_eV": 2.98, "onset_above_band_gap_eV": 0.36, "onset_of_direct_absorption_at_10_per_μm_eV": 3.2, "direct_absorption_at_589_nm_per_μm": 0, "efficiency_of_an_ideal_solar_cell_0.5_μm_thick_by_direct_absorption_percent": 4.1}, "structure": {"cell": {"a": 12.038, "b": 3.981, "c": 7.342, "beta": 108.69}, "sites": [["Tl", "2a", 0, 0, 0], ["Nb", "2b", 0, 0.4477, 0.5], ["O", "2b", 0, 0.0052, 0.5], ["Cl", "4c", 0.1428, 0.5146, 0.3397], ["Cl", "4c", 0.1498, 0.5144, 0.8059]], "relaxed_in": "r²SCAN+rVV10", "starting_structure": "a calculated one from the Open Quantum Materials Database"}, "ground_state": {"method": "r²SCAN+rVV10", "program": "dft", "energy_above_hull_meV_per_atom": 0, "magnetic_order": "none"}, "notes_on_the_results": {"notes": ["Every transition is moved up by 0.66 eV, which makes the least direct gap 2.97 eV, as in HSE06. The band gap in HSE06 is 2.62 eV, and without phonons nothing is absorbed between the two.", "The transition across r²SCAN+rVV10's least direct gap, at the zone-boundary point k = (0, 0, 0.5), is weak: its Kane energy 2|p|²/m is 0.84 eV, as a mean over polarisations. The first transition at that point whose mean Kane energy is 1 eV or more lies 1.48 eV higher.", "Some polarisation reaches 1 per μm at 2.97 eV, and at 3.19 eV all of them do, a spread of 0.22 eV. The first polarisation lies at 15° from c and the last nearly perpendicular to the bc plane, 82° apart.", "Up to 10 eV, the mean ε₂, smoothed by 0.1 eV, has peaks of 3.3 at 3.3 eV, 3.2 at 3.9 eV, 3.4 at 4.6 eV and 7.7 at 7.3 eV.", "Sunlight (AM1.5G) offers 4.8 mA/cm² above the band gap of 2.62 eV, of which a film 500 nm thick on a mirror, with no reflection at its front, absorbs 1.9 by direct transitions. With only the radiative loss of a perfect absorber with that gap, a film's efficiency would be 4.1%. With so indirect a gap a real film also absorbs with a phonon's help, as silicon does, and could be far more efficient."]}, "run_times": {"this_property": ["HSE06 single point with band energies (7 atoms, 60 k-points, bands at 3 k-points): 16 s on 16 vCPUs (Intel Xeon).", "r²SCAN+rVV10 single point with independent-particle optics (7 atoms, 108 k-points, 67 bands, k·p interpolation between the k-points): 46 s on 4 vCPUs (Intel Xeon).", "r²SCAN+rVV10 single point with independent-particle optics (7 atoms, 108 k-points, 1 k-point for the optics, 18 empty bands): 36 s on 4 vCPUs (Intel Xeon).", "Together these used 9.7 vCPU-minutes."]}}